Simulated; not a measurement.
{"formula": "Ge3P4", "space_group": "P-43m", "property": "lattice thermal conductivity", "of": {"temperature_K": 600}, "method": {"name": "the phonons' Boltzmann equation with three-phonon, four-phonon and isotope scattering, and wave-like tunnelling between branches, on forces from r²SCAN", "program": "The DFT code, phono3py 4.13 and FourPhonon 1.3, with our own scripts for the force constants", "known_error": "In our test of r²SCAN near 300 K on 44 crystals that are bonded in three dimensions, it lay typically 13% above single crystals' measured values and 50% above polycrystals', and one in ten was off by a factor of 2."}, "notes": ["The conductivity is a mean over directions, for the perfect lattice as it is at 0 K, whether or not that survives to this temperature.", "The force constants were fitted to the forces in 84 randomly displaced supercells, with Born charges found by perturbation theory with r²SCAN.", "The strongest bonds set the cubic forces' share, which says little of a loosely held atom.", "The carriers' medians are weighted by the heat that each mode carries, and that of the free path needn't be the product of the other two. These medians follow whichever modes still carry the heat, so more scattering can raise them.", "Branches are counted from the lowest at each wavevector.", "The phonons' mesh has 1,331 wavevectors, and a listed mode's share of the heat is that of all its equivalent wavevectors together. The modes nearest Γ also stand for the longer waves that the mesh misses, so their shares, and those of the lowest frequencies, depend on the mesh.", "Tunnelling between branches is in the conductivity, and is left out of the shares of the heat and of the medians.", "The grains' walls are taken to scatter every phonon.", "Wavevectors q are in the reciprocal axes of the conventional cell."], "caution": "The crystal's structure or ground state is in some doubt; see the notes after the results.", "structure": {"cell": {"a": 5.226}, "sites": [["Ge", "3c", 0, 0.5, 0.5], ["P", "4e", 0.2228, 0.2228, 0.2228]], "relaxed_in": "r²SCAN", "starting_structure": "a calculated one from the Alexandria database"}, "values": {"conductivity_W_per_m_K": 12, "isotopically_pure_conductivity_W_per_m_K": 13, "conductivity_in_100_nm_grains_W_per_m_K": 7.3, "frequency_below_which_heat_is_carried_in_100_nm_grains_cm-1": {"50%": 90, "90%": 148}, "percent_of_heat_by_the_lowest_three_branches_in_100_nm_grains": 61, "lattice_thermal_diffusivity_mm2_per_s": 6.0, "isochoric_heat_capacity_MJ_per_m3_K": 1.97, "heat_carriers": {"median_free_path_nm": 43, "median_speed_km_per_s": 2.6, "median_lifetime_ps": 15, "percent_of_heat_capacity_that_carries_half_the_heat": 2.7}, "frequency_below_which_heat_is_carried_cm-1": {"50%": 77, "90%": 138}, "percent_of_heat_by_frequency_cm-1": {"0 to 40": 18, "40 to 60": 16, "60 to 80": 19, "80 to 100": 17, "100 to 120": 11, "120 to 140": 11, "140 to 160": 4, "160 to 180": 1, "over 180": 5}, "percent_of_heat_by_branch": {"1": 22, "2": 22, "3": 27, "4": 5, "5": 4, "6": 5, "7 to 21": 15}, "modes_that_carry_the_most_heat": [{"branch": 3, "at": "q = (1/11, 0, 0)", "equivalent_wavevectors": 6, "frequency_cm-1": 31, "speed_km_per_s": 5.2, "lifetime_ps": 130, "percent_of_heat": 7.1}, {"branch": 1, "at": "q = (1/11, 1/11, 0)", "equivalent_wavevectors": 12, "frequency_cm-1": 24, "speed_km_per_s": 2.9, "lifetime_ps": 150, "percent_of_heat": 4.4}, {"branch": 3, "at": "q = (2/11, 1/11, 0)", "equivalent_wavevectors": 24, "frequency_cm-1": 69, "speed_km_per_s": 4.6, "lifetime_ps": 25, "percent_of_heat": 3.0}, {"branch": 3, "at": "q = (1/11, 1/11, 0)", "equivalent_wavevectors": 12, "frequency_cm-1": 46, "speed_km_per_s": 5.3, "lifetime_ps": 25, "percent_of_heat": 2.5}, {"branch": 1, "at": "q = (2/11, 1/11, 0)", "equivalent_wavevectors": 24, "frequency_cm-1": 40, "speed_km_per_s": 3.2, "lifetime_ps": 28, "percent_of_heat": 1.7}, {"branch": 3, "at": "q = (2/11, 1/11, 1/11)", "equivalent_wavevectors": 24, "frequency_cm-1": 78, "speed_km_per_s": 4.8, "lifetime_ps": 13, "percent_of_heat": 1.7}, {"branch": 2, "at": "q = (1/11, 1/11, 0)", "equivalent_wavevectors": 12, "frequency_cm-1": 31, "speed_km_per_s": 3.7, "lifetime_ps": 33, "percent_of_heat": 1.7}, {"branch": 2, "at": "q = (1/11, 0, 0)", "equivalent_wavevectors": 6, "frequency_cm-1": 22, "speed_km_per_s": 3.6, "lifetime_ps": 61, "percent_of_heat": 1.6}], "heat_capacity_weighted_anharmonic_linewidth_percent_of_frequency": 0.72, "cubic_forces_at_classical_thermal_displacements_percent_of_harmonic": 23, "four_phonon_percent_of_heat_carrying_phonons_scattering": 15, "tunnelling_percent_of_conductivity": 1}, "ground_state": {"method": "r²SCAN", "program": "dft", "energy_above_hull_meV_per_atom": 45, "magnetic_order": "none"}, "notes_on_the_results": {"notes": ["The conductivity would be 21% higher without four-phonon scattering, and 2% lower in the relaxation-time approximation.", "Our own correction for the longest sound waves, which phono3py's mesh samples poorly, gives 9% of the conductivity.", "By the fitted force constants, the lowest optical mode at Γ is 107 cm⁻¹, with 73% of its kinetic energy on Ge and 27% on P; and the lowest mode of the waves that double the cell, at R, is 58 cm⁻¹, with 66% of its kinetic energy on Ge and 34% on P. A mode can be low because its atoms are heavy, so these shares needn't show which atom is held most loosely.", "A separate calculation of its harmonic spectrum, by frozen waves, found no imaginary mode at its own wavevectors.", "The remaining notes are on the crystal's structure and ground state.", "In r²SCAN, a gap as narrow as this crystal's is often half the real one, or less."]}, "run_times": {"this_property": ["Drawing of randomly displaced supercells: 1 s on 4 vCPUs (AMD EPYC).", "r²SCAN single point, 88 runs: from 5 s (21 atoms, 48 k-points) to 24 s (35 atoms, 60 k-points) on 16 vCPUs (AMD EPYC), summing to 20 min.", "r²SCAN DFPT permittivity and Born charges with their ground state (7 atoms, 256 k-points, 14×14×14 k-mesh for the density and further k-points of its own for the field's response): 64 s on 4 vCPUs (AMD EPYC).", "phono3py and FourPhonon, phonon Boltzmann transport with three-phonon scattering and randomly sampled four-phonon processes, after a fit of force constants to given forces (7 atoms, 1,331 three-phonon q-points): 62 s on 16 vCPUs (AMD EPYC).", "Together these used 5.7 vCPU-hours."]}}